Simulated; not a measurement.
{"formula": "BaCa2Si3O9", "space_group": "P-1", "property": "point defect", "of": {"defect": "K on Ba's site"}, "method": {"name": "r²SCAN supercell at one k-point, searched from several starting structures in PBEsol, relaxed in VASP, given its energies by single points in our DFT code, corrected for its size, and set against HSE06's band edges", "program": "VASP 6.6.1 for the supercells' structures, with our DFT code for their energies, our DFT code for the band edges and the permittivity, and pydefect 0.10.1 for the correction", "known_error": "Twenty-four acceptors' levels were 0.26 eV from measured ones on average, and mostly too deep, and localised holes were up to 0.8 eV too deep; formation energies were 0.5 eV off for Schottky and Frenkel pairs, nearly all in halides, and a like calculation of neutral oxygen vacancies was 0.8 eV off. All those tests but the oxygen vacancies' had VASP's energies for the supercells, and not our DFT code's. The cells weren't relaxed again in our DFT code, which would usually change the energies only slightly. A capture's relaxation and emission peak are more sensitive to that."}, "notes": ["Charges from +1 to −1 were calculated, in a supercell of 90 atoms whose images lie 10.5 Å apart. There, at one mean-value k-point, away from Γ, VASP relaxed nine defect structures with PBEsol, and then, with r²SCAN, the best at each charge that the defect held. A relaxation stops, often at its first step in the second functional, once it is predicted to gain under 4 meV more in the first or 8 meV in the second, and that gain is counted. One that runs out of steps may have up to 50 meV left. The size correction (after Kumagai and Oba) uses a static permittivity of 8.8 to 12.1 by axis.", "The remaining notes are on the crystal's structure and ground state.", "The gap in r²SCAN is typically 20 to 30% too narrow, by our tests."], "caution": "Some of these results are doubtful; see the notes after them.", "structure": {"cell": {"a": 6.693, "b": 6.759, "c": 9.622, "alpha": 88.28, "beta": 69.79, "gamma": 77.73}, "sites": [["Ba", "2i", 0.1691, 0.4515, 0.1514], ["Ca", "2i", 0.2261, 0.9379, 0.8277], ["Ca", "2i", 0.2749, 0.2208, 0.4891], ["Si", "2i", 0.2306, 0.7351, 0.4809], ["Si", "2i", 0.2917, 0.9413, 0.1951], ["Si", "2i", 0.3766, 0.4036, 0.7764], ["O", "2i", 0.0385, 0.6407, 0.5866], ["O", "2i", 0.138, 0.8618, 0.3548], ["O", "2i", 0.1534, 0.0087, 0.0892], ["O", "2i", 0.2275, 0.601, 0.8755], ["O", "2i", 0.2337, 0.2669, 0.7366], ["O", "2i", 0.337, 0.8729, 0.5557], ["O", "2i", 0.4001, 0.1134, 0.2328], ["O", "2i", 0.4252, 0.5454, 0.3722], ["O", "2i", 0.4826, 0.7298, 0.1242]], "relaxed_in": "r²SCAN", "starting_structure": "a measured one from the Crystallography Open Database"}, "values": {"host_band_gap_eV": 6.51, "stable_charges": [0, -1], "further_charges_may_be_stable": true, "transition_levels": [{"charges": "0/-1", "above_valence_band_eV": 1.68, "below_conduction_band_eV": 4.84, "kind": "hole localised at the defect"}], "formation_energy_with_fermi_level_at_valence_band_top_eV": {"+1": null, "0": 0.92, "-1": 2.59}, "formation_energy_with_fermi_level_in_mid_gap_eV": -0.66, "growth_for_these_energies": {"favours_the_defect": "most", "chemical_potentials_from_elements_at_0_K_eV": {"K": -2.5, "Ba": -5.93}, "in_equilibrium_with": ["O₂ gas at 1000 K and 1 bar", "solid CaSiO₃ from the Materials Project", "solid K₄CaSi₃O₉ (structure by analogy)", "solid K₂CaSi₄O₁₀ from OQMD"]}, "unpaired_electrons": {"0": 1, "-1": 0}, "capture_of_a_carrier": {"charge_before": 0, "captures": "electron", "zero_phonon_line_eV": 4.84, "relaxation_energy_eV": 1.42, "mean_phonon_energy_meV": 76, "huang_rhys_factor": 18.5, "classical_barrier_to_nonradiative_capture_eV": 2.06, "emission_peak_if_radiative_eV": 3.42, "emission_width_at_300_K_eV": 0.82}}, "ground_state": {"method": "r²SCAN", "program": "our DFT code", "energy_above_hull_meV_per_atom": 0, "magnetic_order": "none"}, "notes_on_the_results": {"notes": ["Aligned by the mean electrostatic potential, HSE06's valence-band top lies 0.81 eV below r²SCAN's, and its conduction-band bottom 0.24 eV above r²SCAN's, whose gap is 5.47 eV with the supercell's settings. Unless it is said below, a deep level stays put while those edges move, so its depth changes by that edge's shift.", "The formation energies and levels are from single points in our DFT code with r²SCAN, at the same k-point, on the structures that VASP relaxed: the perfect cell's and the defect's at charges of +1, 0 and −1, and also as the trapped hole distorts it. The elements' energies are our DFT code's too, as the chemical potentials are. The structures, the spins, the orbitals that decide which states count and the relaxation that follows a capture are VASP's. So are r²SCAN's own gap and band edges above, and the energy by which the perfect crystal traps a carrier, which therefore compares only roughly with the energies here.", "At the level (0/−1) the hole is localised on a pair of O that were 2.79 Å apart. Its energy is taken from the orbital that it empties, in the distorted cell with that orbital filled, since r²SCAN would spread it out, and moves with the valence-band top from r²SCAN to HSE06. It isn't known whether the defect can turn positive, since no starting structure put a second hole into the first one's distortion.", "At a charge of −1, it has 8 O at 2.61 to 3.25 Å, where Ba had 8 O at 2.55 to 3.10 Å. At a charge of 0 the defect has the localised hole. It is shared by two O, which close from 2.79 to 2.38 Å and hold 60% and 25% of its orbital.", "At a charge of +1 it or the atoms near it can rearrange, but the best such structure that was found didn't come out stable: it has 10 O at 2.68 to 3.27 Å and 1 Si at 3.26 Å, where Ba had 10 O at 2.55 to 3.37 Å and 1 Si at 3.39 Å, and two O have formed a bond of 1.54 Å.", "At a charge of 0 the defect can capture an electron from the conduction-band bottom, which frees 4.84 eV. The atoms then move, by 2.6 amu^½ Å in mass-weighted distance, and give 1.42 eV to phonons, so the emission peaks at 3.42 eV. Of that relaxation, 0.42 eV is the correction for the cell's size, mostly for the ions' polarisation beyond it. The motion and its forces are only those within the cell. By the forces that set off that motion, the phonons' mean energy is 76 meV, and so the Huang–Rhys factor is 19. That makes the band 0.78 eV wide at half its height in the cold, and 0.82 eV at 300 K. The two states' parabolas cross 2.1 eV up, which is the classical barrier to capture without light. Any error in HSE06's gap passes into these energies. Stiff modes rule the phonons' mean energy, so the Huang–Rhys factor is a lower bound. In our tests in GaN, this method's emission peaks were 0.15 to 0.9 eV too low.", "By this method a hole also traps itself in the perfect crystal, by 1.13 eV, so no more than the rest of its depth binds it to the defect.", "O₂ is taken as no richer than at 1000 K and 1 bar, and all else is at 0 K. With the Fermi level less than 3.92 eV below the conduction-band bottom its energy is below zero, so it would form until it had pushed the Fermi level back.", "Only the nearest neighbours are listed, so longer bonds may be left out. HSE06 often makes so wide a gap too narrow, by a few tenths of an eV or, in the widest, by over 2 eV, so levels may lie further from one edge or both than is given, and one just inside the true gap may be missed. The edges' error also passes into the formation energies of charged states, and of those with a shallow or localised carrier.", "With two or more holes, this defect may have a lower structure than the search found, since two O atoms can then bond, and not every pair was tried. So the values that this is likeliest to change aren't given, and the others are for the structures that were found."]}, "run_times": {"this_property": ["Our DFT code, r²SCAN single point (30 atoms, 24 k-points): 13 s on 4 vCPUs (AMD EPYC).", "Our DFT code, HSE06 single point with band energies (30 atoms, 18 k-points, bands at 3 k-points): 3.0 min on 16 vCPUs (AMD EPYC).", "Our DFT code, r²SCAN single point with band energies (30 atoms, 60 k-points, bands at 4 k-points): 13 s on 16 vCPUs (AMD EPYC).", "Our DFT code, r²SCAN DFPT Γ-point phonons, permittivity and Born charges with their ground state (30 atoms, 24 k-points, further k-points of its own for the field's response): 80 s on 16 vCPUs (AMD EPYC).", "pydefect, finite-size charge corrections, 18 runs: 2 to 4 s each on 4 vCPUs (AMD EPYC), summing to 45 s.", "Our DFT code, r²SCAN single point, 5 runs (90 atoms, 1 k-point): from 17 s to 97 s (spin-polarised) on 4 vCPUs (Intel Xeon), summing to 3.7 min.", "Our DFT code, r²SCAN single point with band energies (30 atoms, 60 k-points, bands at 13 k-points): 77 s on 4 vCPUs (Intel Xeon).", "Its runs, timed or not, include those on the perfect crystal, and any on an element, but not those behind its hull of competing phases."]}}